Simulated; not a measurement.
{"formula": "FeB4O7", "space_group": "P2_1/m", "property": "Raman spectrum", "method": {"name": "harmonic modes at Γ, from force constants by displacements in r²SCAN+U", "program": "The DFT code, with our own scripts for the modes and their symmetries", "known_error": "In our tests on 11 magnets with a gap, ten of them with a U, half of 62 measured Raman lines were met within 1.2%, and nine in ten within 3.8%."}, "notes": ["Only a few kinds of bond are examined in naming a mode's motion, so it may also stretch others.", "The magnetic order has less symmetry than the atoms, and the modes are averaged over its domains, so any splitting that it causes is left out.", "Scattering by magnons is left out.", "The remaining notes are on the crystal's structure and ground state.", "In our tests on oxides, the gap in r²SCAN with a U missed measured ones by 0.5 eV on average, and was about as often too wide as too narrow.", "r²SCAN+U can choose the wrong magnetic order, or give one to a crystal that really has none.", "With a U, an order of the d orbitals can distort a crystal far more than it really does."], "structure": {"cell": {"a": 6.322, "b": 5.188, "c": 6.362, "beta": 117.66}, "sites": [["Fe", "2e", 0.2276, 0.25, 0.2258], ["B", "2e", 0.6847, 0.25, 0.9213], ["B", "2e", 0.9188, 0.25, 0.6817], ["B", "4f", 0.296, 0.5002, 0.7056], ["O", "2e", 0.1922, 0.25, 0.756], ["O", "2e", 0.7569, 0.25, 0.1924], ["O", "2e", 0.913, 0.25, 0.9104], ["O", "4f", 0.1913, 0.5228, 0.452], ["O", "4f", 0.4488, 0.5233, 0.1874]], "relaxed_in": "r²SCAN+U (U = 2.5 eV on Fe)", "starting_structure": "a calculated one from the Materials Project"}, "values": {"lines_allowed_by_symmetry": 36, "strongest_line_cm-1": null, "strongest_line_percent_of_area": null, "strongest_line_efficiency_1e-9_per_cm_per_sr": null, "total_efficiency_1e-9_per_cm_per_sr": null, "lines": [{"frequency_cm-1": 160, "symmetry": "Bg", "kinetic_energy_and_motion": "Fe 83%"}, {"frequency_cm-1": 162, "symmetry": "Ag", "kinetic_energy_and_motion": "Fe 91%"}, {"frequency_cm-1": 170, "symmetry": "Ag", "kinetic_energy_and_motion": "Fe 69%, O 26%"}, {"frequency_cm-1": 211, "symmetry": "Bg", "kinetic_energy_and_motion": "O 85%"}, {"frequency_cm-1": 260, "symmetry": "Ag", "kinetic_energy_and_motion": "O 64%, Fe 31%"}, {"frequency_cm-1": 299, "symmetry": "Bg", "kinetic_energy_and_motion": "O 91%"}, {"frequency_cm-1": 331, "symmetry": "Ag", "kinetic_energy_and_motion": "O 77%, B 22%"}, {"frequency_cm-1": 368, "symmetry": "Ag", "kinetic_energy_and_motion": "O 62%, B 33%"}, {"frequency_cm-1": 385, "symmetry": "Bg", "kinetic_energy_and_motion": "O 65%, B 33%"}, {"frequency_cm-1": 442, "symmetry": "Bg", "kinetic_energy_and_motion": "O 83%"}, {"frequency_cm-1": 453, "symmetry": "Bg", "kinetic_energy_and_motion": "O 87%"}, {"frequency_cm-1": 462, "symmetry": "Ag", "kinetic_energy_and_motion": "O 77%, B 22%"}, {"frequency_cm-1": 469, "symmetry": "Ag", "kinetic_energy_and_motion": "O 76%, B 24%"}, {"frequency_cm-1": 501, "symmetry": "Bg", "kinetic_energy_and_motion": "O 77%, B 23%"}, {"frequency_cm-1": 542, "symmetry": "Bg", "kinetic_energy_and_motion": "O 68%, B 32%"}, {"frequency_cm-1": 549, "symmetry": "Ag", "kinetic_energy_and_motion": "O 97%"}, {"frequency_cm-1": 569, "symmetry": "Ag", "kinetic_energy_and_motion": "B 64%, O 36%"}, {"frequency_cm-1": 617, "symmetry": "Ag", "kinetic_energy_and_motion": "O 85%"}, {"frequency_cm-1": 634, "symmetry": "Ag", "kinetic_energy_and_motion": "O 78%, B 22%"}, {"frequency_cm-1": 646, "symmetry": "Bg", "kinetic_energy_and_motion": "B 67%, O 33%"}, {"frequency_cm-1": 663, "symmetry": "Bg", "kinetic_energy_and_motion": "O 50%, B 50%; stretches B–O"}, {"frequency_cm-1": 713, "symmetry": "Ag", "kinetic_energy_and_motion": "O 53%, B 47%"}, {"frequency_cm-1": 734, "symmetry": "Ag", "kinetic_energy_and_motion": "O 87%"}, {"frequency_cm-1": 756, "symmetry": "Bg", "kinetic_energy_and_motion": "O 97%"}, {"frequency_cm-1": 784, "symmetry": "Ag", "kinetic_energy_and_motion": "O 79%, B 21%; stretches B–O"}, {"frequency_cm-1": 886, "symmetry": "Ag", "kinetic_energy_and_motion": "O 70%, B 30%; stretches B–O"}, {"frequency_cm-1": 908, "symmetry": "Ag", "kinetic_energy_and_motion": "O 65%, B 35%"}, {"frequency_cm-1": 930, "symmetry": "Bg", "kinetic_energy_and_motion": "O 60%, B 40%; stretches B–O"}, {"frequency_cm-1": 973, "symmetry": "Ag", "kinetic_energy_and_motion": "B 56%, O 44%; stretches B–O"}, {"frequency_cm-1": 1028, "symmetry": "Ag", "kinetic_energy_and_motion": "B 77%, O 23%; stretches B–O"}, {"frequency_cm-1": 1030, "symmetry": "Bg", "kinetic_energy_and_motion": "B 54%, O 46%; stretches B–O"}, {"frequency_cm-1": 1069, "symmetry": "Ag", "kinetic_energy_and_motion": "B 80%, O 20%; stretches B–O"}, {"frequency_cm-1": 1133, "symmetry": "Bg", "kinetic_energy_and_motion": "B 90%; stretches B–O"}, {"frequency_cm-1": 1169, "symmetry": "Ag", "kinetic_energy_and_motion": "B 70%, O 30%; stretches B–O"}, {"frequency_cm-1": 1178, "symmetry": "Ag", "kinetic_energy_and_motion": "B 55%, O 44%; stretches B–O"}, {"frequency_cm-1": 1181, "symmetry": "Bg", "kinetic_energy_and_motion": "B 66%, O 34%; stretches B–O"}], "optical_modes_by_where_symmetry_allows_them": {"Raman": "21Ag + 15Bg", "infrared": "14Au + 19Bu"}}, "ground_state": {"method": "r²SCAN+U", "program": "dft", "energy_above_hull_meV_per_atom": 7, "magnetic_order": "antiferromagnetic"}, "notes_on_the_results": {"notes": ["The lines' areas aren't calculated. The DFT code gives a magnet's only in a GGA, and in PBEsol without a U this one has no gap, or almost none.", "A separate calculation of its harmonic spectrum, by frozen waves, found no imaginary mode at its own wavevectors.", "The remaining notes are on the crystal's structure and ground state.", "The crystal's structure is within 0.1 Å of space group Cmcm.", "The crystal's relaxation began in space group Cmcm with 24 atoms in the primitive cell, and didn't keep that symmetry."]}, "run_times": {"this_property": ["r²SCAN+U finite-difference Γ-point phonons with their ground state (48 atoms, 32 k-points, spin-polarised): 1.7 h on 16 vCPUs (AMD EPYC).", "PBEsol single point (48 atoms, 32 k-points, spin-polarised): 18 s on 16 vCPUs (AMD EPYC).", "Together these used 27 vCPU-hours."]}}